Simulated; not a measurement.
{"material": "amorphous SiO₂/largely crystalline HfO₂ with an oxide layer of 50% Nb and 50% Tm", "family": "dipole layers between amorphous silica and largely crystalline hafnia", "design": {"dopant": "Tm", "codopant": "Nb", "share": 50}, "added_cations_1e14_per_cm2": {"Nb": 3.63, "Tm": 3.63}, "method": "Learned potentials made this structure. NEP89 quenched the two films, and PET-MAD relaxed them, and then, with every mass set to 25 u, melted the middle of the stack at 5000 K, held it at 3200 K for 4.5 ps, cooled it to 1400 K in 9 ps and then to 100 K, and relaxed it. r²SCAN in our DFT code at 500 eV (PAW, Γ point, dipole correction) then relaxed it for up to 12 steps, towards 0.12 eV/Å. Atoms tagged 0 stayed where the potentials put them, and those tagged 2 moved as one body. The undoped stacks' and crystalline oxides' values were calculated beforehand in our DFT code, with the same PAW files. A threshold shift is the vacuum step of a blank, which is the same stack with a layer of HfO₂, less this stack's. The learned potential is poor for open 4f shells, so it melted Lu in place of Tm, and only the DFT relaxation tells the two apart. There Tm is trivalent, with its 4f electrons held in the core, so their levels are left out of the gap.", "check_against_measurements": "This method missed its check: for six elements, differences between mean shifts were 0.32 V off, where 0.25 was allowed and predicting no change gives 0.44. That supports a large change's direction, and not its size. The other quantities are unchecked. No measured shift was compared for Nb. No measured shift was compared for Tm.", "limits": "There is no silicon channel, gate metal or fixed charge, and the layer was put at the interface by hand. The potentials have no explicit long-range electrostatics. PET-MAD's energies favour large dipoles more than r²SCAN's do, so it probably exaggerates differences between layers. The slab's free faces can set its gap. The melt's height is fixed by an assumed volume for each oxide, which the added thickness mostly repeats.", "note": "This is one small glass. Its step scatters from glass to glass by 0.6 to 1.2 V, depending on the layer, so only the mean of many is a prediction. A state's shares are as our DFT code divides it among the atoms, and another division would give other shares.", "caution": "Some of these results are doubtful; see the notes after them.", "zero_of_the_shifts": "The blank only adds HfO₂ to HfO₂, which should shift nothing, yet its vacuum step lies 0.26 ± 0.05 V from that of the stack with no layer, for an unknown cause. So the zero of these shifts is unsure by about that much, and those from the blank were mostly more negative than the measured ones. This layer's mean shift is negative from the blank and positive from the stack with no layer, so the calculation doesn't show which way it moves a threshold.", "threshold_shift_of_all_cells_V": {"mean": -0.153, "standard_error": 0.073, "cells": 128, "mean_from_the_stack_with_no_layer": 0.112}, "r2SCAN": {"vacuum_step_hafnia_less_silica_eV": -1.52, "slab_gap_eV": 3.056, "highest_filled_state_shares": {"O": 0.95, "Si": 0.03, "Hf": 0.0, "Tm": 0.01, "Nb": 0.0}, "lowest_empty_state_shares": {"O": 0.3, "Si": 0.0, "Hf": 0.07, "Tm": 0.01, "Nb": 0.62}, "threshold_shift_V": -0.107, "largest_force_left_eV_per_angstrom": 0.098, "dopants": {"Nb": {"effective_coordination_number": 5.58, "oxygen_bond_angstrom": 1.989, "share_of_its_oxygens_on_Si": 0.08, "share_of_its_oxygens_on_Hf": 0.92}, "Tm": {"effective_coordination_number": 5.21, "oxygen_bond_angstrom": 2.215, "share_of_its_oxygens_on_Si": 0.59, "share_of_its_oxygens_on_Hf": 0.59}}, "Si_O_Si_bridges": 42, "oxygens_on_one_Si": 12, "O_O_bonds": 0}, "structure_from_the_learned_potentials": {"cell_angstrom": [10.5, 10.5, 30.0], "elements": "O O O Si O Si Si Si O O O O O O Si O Si Si O O O O O O Si O Si O O Si Si Si O Si O O O Si Si O O O O O O O O Si O O O Si O Si O O O O O O Si O Si O Si O Si O Si O Si O O O O O O O Hf O O O O O O Hf Hf Hf O Hf O Hf O O Hf O O O O O O O O O O Hf O O Hf O O O O Hf O Hf Hf O O O O Hf O Hf O O Hf O O O Hf Hf O O Hf Hf Hf Hf O Hf Hf O O Hf Tm Nb O Nb O O O O O Tm O O O O Tm O O O O Tm Nb O Nb O", "tags": "101000111111111001111000110001010101111100111011101011100000001001110000112112112122122211111222121211211222112211112222212112211111212222212221111111111111111111111111", "positions_angstrom": [[5.957, 0.352, 12.748], [4.009, 0.845, 6.082], [9.28, 5.705, 11.089], [4.506, 9.771, 6.197], [3.148, 3.468, 6.55], [2.521, 4.906, 7.146], [3.41, 4.924, 10.098], [9.212, 2.963, 9.579], [6.01, 2.133, 14.979], [7.411, 4.868, 12.751], [7.435, 6.637, 14.704], [0.022, 10.311, 12.214], [1.885, 2.366, 12.24], [0.254, 2.86, 15.033], [5.308, 0.962, 14.1], [4.399, 2.02, 8.443], [7.486, 9.611, 6.389], [4.586, 2.081, 10.036], [2.486, 10.268, 12.899], [3.647, 1.058, 10.9], [8.081, 0.085, 11.312], [7.993, 0.663, 6.248], [10.472, 0.589, 6.632], [8.596, 8.468, 5.975], [6.499, 0.323, 11.209], [6.724, 5.372, 10.255], [9.773, 7.464, 6.53], [3.448, 8.718, 5.486], [9.188, 4.302, 8.66], [2.982, 1.2, 12.371], [3.411, 1.947, 7.145], [0.661, 4.272, 14.366], [0.634, 7.739, 5.641], [1.046, 9.588, 13.262], [2.069, 1.305, 7.803], [8.879, 7.695, 16.844], [0.409, 4.334, 12.738], [9.138, 9.497, 11.897], [1.052, 3.491, 11.484], [8.194, 3.278, 10.778], [2.666, 6.396, 6.438], [0.243, 10.16, 9.028], [6.199, 7.099, 12.102], [4.171, 3.566, 10.5], [3.971, 1.791, 13.561], [9.349, 5.873, 6.458], [5.851, 9.703, 10.219], [6.529, 6.077, 13.414], [1.367, 7.756, 10.004], [8.902, 1.745, 8.526], [6.09, 1.723, 10.482], [9.834, 4.478, 7.171], [4.168, 6.14, 10.8], [7.947, 4.843, 11.214], [0.168, 2.824, 10.325], [1.863, 9.152, 7.326], [10.144, 7.732, 8.107], [6.03, 9.548, 5.616], [9.42, 3.087, 6.366], [0.948, 4.583, 7.32], [9.185, 1.55, 6.926], [3.348, 5.159, 8.504], [5.729, 6.602, 10.588], [7.209, 9.273, 7.952], [2.166, 7.961, 6.212], [3.38, 3.072, 19.459], [0.123, 8.566, 9.417], [2.201, 4.604, 14.831], [1.078, 0.036, 7.688], [4.611, 9.432, 7.795], [5.838, 8.989, 8.75], [5.655, 7.423, 9.138], [3.498, 8.335, 17.494], [1.1, 7.71, 16.22], [1.577, 4.329, 24.461], [5.741, 4.34, 20.919], [5.692, 7.774, 20.824], [4.016, 0.82, 24.511], [9.59, 0.649, 19.062], [3.511, 5.293, 16.89], [1.612, 2.582, 22.505], [8.3, 4.276, 20.515], [1.576, 0.829, 24.458], [6.829, 7.824, 24.462], [0.385, 2.284, 18.847], [5.454, 4.323, 22.988], [0.205, 4.326, 22.986], [8.122, 6.072, 24.086], [0.864, 4.344, 20.805], [7.208, 2.655, 20.436], [0.946, 7.951, 13.108], [6.717, 2.596, 16.91], [5.173, 5.486, 14.034], [4.019, 4.322, 24.512], [5.453, 0.821, 22.989], [9.266, 0.825, 24.514], [8.169, 6.098, 18.496], [1.614, 9.574, 22.504], [10.266, 0.825, 16.96], [9.269, 4.324, 24.511], [5.967, 0.676, 17.416], [0.347, 7.853, 20.879], [9.585, 2.577, 22.696], [3.206, 5.709, 19.343], [8.192, 7.7, 20.375], [8.12, 9.572, 24.087], [9.59, 9.577, 22.698], [4.337, 2.572, 22.698], [1.511, 5.841, 16.572], [8.173, 0.796, 20.563], [6.864, 6.074, 22.503], [9.588, 6.074, 22.692], [0.371, 0.749, 20.855], [7.098, 5.845, 20.389], [5.937, 2.937, 18.856], [7.098, 6.431, 16.714], [8.119, 2.574, 24.089], [4.338, 9.571, 22.696], [6.865, 9.568, 22.505], [6.828, 4.326, 24.459], [1.578, 7.823, 24.455], [4.445, 1.277, 18.936], [1.614, 6.071, 22.499], [1.514, 6.201, 20.349], [5.665, 5.977, 18.764], [4.339, 6.072, 22.696], [0.202, 0.828, 22.988], [5.646, 0.922, 20.706], [2.864, 7.963, 20.406], [4.345, 2.858, 17.111], [6.92, 9.582, 20.326], [1.618, 2.489, 20.334], [9.27, 7.822, 24.508], [0.475, 9.473, 18.751], [0.205, 7.823, 22.983], [5.457, 7.821, 22.989], [2.869, 6.071, 24.084], [2.868, 2.573, 24.087], [4.018, 7.821, 24.512], [4.387, 7.579, 19.183], [2.87, 9.57, 24.086], [6.862, 2.572, 22.506], [6.825, 0.823, 24.459], [1.633, 9.55, 20.442], [4.296, 4.016, 15.152], [4.904, 9.63, 16.879], [8.328, 2.123, 18.302], [10.029, 2.742, 16.867], [6.002, 8.039, 16.897], [9.518, 8.472, 10.643], [2.834, 0.656, 20.087], [3.356, 0.301, 17.382], [1.902, 4.769, 10.801], [0.553, 6.617, 11.51], [10.479, 5.63, 14.985], [6.087, 4.595, 16.675], [5.225, 9.516, 19.043], [8.735, 8.657, 13.185], [9.802, 7.757, 14.809], [8.349, 9.489, 18.765], [8.422, 3.363, 16.155], [0.482, 6.604, 18.614], [0.626, 9.818, 14.798], [1.453, 9.759, 16.771], [9.317, 7.673, 18.743], [4.934, 10.173, 15.044], [4.417, 4.406, 18.351], [0.556, 4.264, 17.299]]}, "structure_after_r2SCAN": {"cell_angstrom": [10.5, 10.5, 30.0], "elements": "O O O Si O Si Si Si O O O O O O Si O Si Si O O O O O O Si O Si O O Si Si Si O Si O O O Si Si O O O O O O O O Si O O O Si O Si O O O O O O Si O Si O Si O Si O Si O Si O O O O O O O Hf O O O O O O Hf Hf Hf O Hf O Hf O O Hf O O O O O O O O O O Hf O O Hf O O O O Hf O Hf Hf O O O O Hf O Hf O O Hf O O O Hf Hf O O Hf Hf Hf Hf O Hf Hf O O Hf Tm Nb O Nb O O O O O Tm O O O O Tm O O O O Tm Nb O Nb O", "tags": "101000111111111001111000110001010101111100111011101011100000001001110000112112112122122211111222121211211222112211112222212112211111212222212221111111111111111111111111", "positions_angstrom": [[5.982, 0.388, 12.663], [4.009, 0.845, 6.082], [9.088, 5.766, 11.055], [4.506, 9.771, 6.197], [3.148, 3.468, 6.55], [2.521, 4.906, 7.146], [3.355, 4.931, 10.094], [9.188, 2.958, 9.559], [5.909, 2.186, 14.81], [7.254, 4.804, 12.7], [7.344, 6.658, 14.566], [-0.031, 10.341, 12.03], [1.792, 2.365, 12.196], [0.005, 2.898, 14.848], [5.241, 1.001, 13.948], [4.399, 2.02, 8.443], [7.486, 9.611, 6.389], [4.521, 2.099, 10.028], [2.39, 10.262, 12.829], [3.566, 1.038, 10.824], [8.072, 0.194, 11.124], [7.993, 0.663, 6.248], [10.472, 0.589, 6.632], [8.596, 8.468, 5.975], [6.487, 0.39, 11.12], [6.582, 5.268, 10.206], [9.773, 7.464, 6.53], [3.448, 8.718, 5.486], [9.188, 4.302, 8.66], [2.879, 1.185, 12.276], [3.411, 1.947, 7.145], [0.449, 4.306, 14.2], [0.634, 7.739, 5.641], [0.916, 9.621, 13.138], [2.069, 1.305, 7.803], [8.618, 7.764, 16.689], [0.239, 4.326, 12.571], [9.06, 9.568, 11.739], [0.995, 3.48, 11.396], [8.192, 3.261, 10.773], [2.666, 6.396, 6.438], [0.243, 10.16, 9.028], [6.175, 7.094, 12.011], [4.066, 3.559, 10.529], [3.897, 1.81, 13.414], [9.349, 5.873, 6.458], [5.818, 9.749, 10.183], [6.421, 6.071, 13.314], [1.324, 7.761, 10.029], [8.902, 1.745, 8.526], [6.034, 1.798, 10.463], [9.834, 4.478, 7.171], [4.102, 6.152, 10.788], [7.826, 4.808, 11.176], [0.168, 2.789, 10.227], [1.863, 9.152, 7.326], [10.144, 7.732, 8.107], [6.03, 9.548, 5.616], [9.42, 3.087, 6.366], [0.948, 4.583, 7.32], [9.185, 1.55, 6.926], [3.348, 5.159, 8.504], [5.669, 6.565, 10.538], [7.209, 9.273, 7.952], [2.166, 7.961, 6.212], [3.046, 3.13, 19.187], [0.105, 8.575, 9.403], [1.99, 4.633, 14.617], [1.078, 0.036, 7.688], [4.611, 9.432, 7.795], [5.838, 8.989, 8.75], [5.655, 7.423, 9.138], [3.238, 8.37, 17.224], [0.816, 7.781, 16.022], [1.189, 4.389, 24.187], [5.339, 4.429, 20.624], [5.327, 7.821, 20.581], [3.628, 0.88, 24.237], [9.26, 0.712, 18.82], [3.276, 5.348, 16.656], [1.224, 2.642, 22.23], [7.93, 4.329, 20.332], [1.188, 0.889, 24.183], [6.441, 7.883, 24.188], [0.094, 2.343, 18.592], [5.066, 4.383, 22.714], [-0.182, 4.385, 22.711], [7.734, 6.132, 23.811], [0.531, 4.398, 20.524], [6.876, 2.691, 20.184], [0.779, 7.991, 13.038], [6.492, 2.673, 16.719], [5.03, 5.559, 13.92], [3.631, 4.382, 24.238], [5.066, 0.881, 22.715], [8.879, 0.884, 24.239], [7.9, 6.147, 18.319], [1.226, 9.633, 22.229], [9.928, 0.893, 16.744], [8.882, 4.384, 24.237], [5.689, 0.753, 17.233], [-0.038, 7.9, 20.584], [9.197, 2.636, 22.421], [2.888, 5.766, 19.095], [7.831, 7.776, 20.155], [7.732, 9.631, 23.813], [9.202, 9.637, 22.424], [3.949, 2.631, 22.424], [1.277, 5.93, 16.376], [7.837, 0.836, 20.342], [6.476, 6.134, 22.228], [9.2, 6.134, 22.418], [0.026, 0.816, 20.592], [6.747, 5.907, 20.145], [5.623, 3.016, 18.617], [6.852, 6.448, 16.544], [7.731, 2.634, 23.814], [3.951, 9.63, 22.421], [6.477, 9.628, 22.23], [6.44, 4.386, 24.184], [1.19, 7.882, 24.181], [4.109, 1.356, 18.637], [1.227, 6.13, 22.225], [1.181, 6.251, 20.071], [5.371, 6.076, 18.494], [3.951, 6.131, 22.421], [-0.185, 0.887, 22.714], [5.291, 0.986, 20.43], [2.499, 8.029, 20.142], [4.054, 2.895, 16.873], [6.596, 9.64, 20.07], [1.304, 2.551, 20.076], [8.882, 7.882, 24.234], [0.141, 9.523, 18.509], [-0.182, 7.883, 22.709], [5.069, 7.881, 22.714], [2.482, 6.131, 23.81], [2.481, 2.633, 23.812], [3.631, 7.881, 24.238], [4.041, 7.63, 18.951], [2.482, 9.63, 23.812], [6.474, 2.632, 22.231], [6.438, 0.882, 24.184], [1.294, 9.622, 20.184], [4.075, 4.039, 14.935], [4.691, 9.657, 16.666], [8.019, 2.207, 18.138], [9.783, 2.825, 16.668], [5.766, 8.068, 16.619], [9.431, 8.477, 10.553], [2.488, 0.696, 19.784], [3.103, 0.338, 17.12], [1.832, 4.773, 10.743], [0.415, 6.595, 11.477], [10.272, 5.68, 14.779], [5.807, 4.632, 16.493], [4.949, 9.527, 18.776], [8.571, 8.787, 13.028], [9.528, 7.806, 14.644], [8.029, 9.553, 18.537], [8.191, 3.546, 16.028], [0.194, 6.655, 18.349], [0.408, 9.934, 14.624], [1.198, 9.815, 16.568], [9.027, 7.76, 18.568], [4.806, 10.219, 14.854], [4.136, 4.464, 18.122], [0.363, 4.326, 17.078]]}, "notes_on_the_results": {"known_limit": "Where our DFT code holds a lanthanide's 4f shell in the core, it uses pslibrary's PAW files with an added f projector. That projector was set by agreement with VASP, so a repeat in VASP isn't wholly independent. "}, "run_times": ["melt and quench of 2 cells with the learned potential PET-MAD, 64 runs (168 atoms): 2,195 to 6,364 s each on 4 vCPUs (AMD EPYC, Intel Xeon).", "r²SCAN relaxation in our DFT code, 128 runs (168 atoms): 156 to 834 s each on 16 vCPUs (AMD EPYC, Intel Xeon).", "HSE06 single point in our DFT code, 4 runs (168 atoms): 662 to 961 s each on 16 vCPUs (AMD EPYC)."]}